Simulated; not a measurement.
{"formula": "Er", "space_group": "P6_3/mmc", "property": "relaxed structure and ground state", "method": {"name": "OFR2", "program": "VASP 6.6.1", "in_general": "The crystal is relaxed with density functional theory in VASP, a plane-wave PAW code, using OFR2, a meta-GGA functional that takes the density's Laplacian in place of the orbitals' kinetic energy, with spin. DFT starts from a learned potential's guess (PET-MAD or PET-OMat) where that lies near the starting structure, and from the starting structure too where the guess goes far. A few collinear magnetic orders are tried wherever a moment survives, and the relaxation keeps the starting symmetry unless such an order lowers it. All this is at 0 K, for perfectly ordered crystals, without zero-point energy, spin–orbit coupling, a Hubbard U or long-range dispersion forces. VASP gives the energies, forces and stresses, and our own optimiser moves the atoms and the cell, with the stress corrected for the finite cutoff. In our tests 14 of 17 magnets with up to four atoms gave a result, for 4 to 38 core-hours each, and most larger ones hadn't after three hours on 16 CPUs. Its stress missed its energy's slope by enough to move the volumes of elemental H, Mn and Fe by 4 to 5%, and its forces on Zr were noisy by up to 0.08 eV/Å. Two elements that it doesn't take here converged in it to energies that seem too low by over 0.1 eV per atom, and a compound could do the same.", "caveats": ["Holding 4f in the core can leave false steps in formation energy against La and Lu, which keep it in the valence. We haven't measured them in OFR2. A frozen 4f shell overstates the lanthanides' contraction. In our r²SCAN tests against measured cells, insulators' volumes were typically 2% too large with Pr or Nd and 1 to 2% too small with Dy to Tm, against 0.5% too large with Y, La or Lu.", "Our PAW files hold the 4f electrons of Er in the core, as those of a trivalent ion, so its 4f moments and levels are left out unless a method treats that shell by name."]}, "notes": ["Er is calculated as trivalent, with its 4f electrons held in the core, so their moment and levels are left out.", "Holding 4f in the core can leave false steps in formation energy against La and Lu, which keep it in the valence. We haven't measured them in OFR2. A frozen 4f shell overstates the lanthanides' contraction. In our r²SCAN tests against measured cells, insulators' volumes were typically 2% too large with Pr or Nd and 1 to 2% too small with Dy to Tm, against 0.5% too large with Y, La or Lu."], "structure": {"cell": {"a": 3.549, "c": 5.499}, "sites": [["Er", "2c", "1/3", "2/3", 0.25]], "relaxed_in": "OFR2", "starting_structure": "a measured one from the Crystallography Open Database", "before_relaxation": {"space_group": "P6_3/mmc", "cell": {"a": 3.559, "c": 5.587}, "sites": [["Er", "2c", "1/3", "2/3", 0.25]]}}, "values": {"volume_Å3_per_atom": 29.99, "density_g_per_cm3": 9.26, "formation_energy_eV_per_atom": 0.0, "band_gap_eV": 0.0, "magnetic_order_without_4f_moments": "none"}, "measured": ["Measured at an unlisted temperature: a = 3.559 Å and c = 5.587 Å (Spedding et al., Acta Crystallographica, 1956; COD 9010995). The relaxed volume is 2.1% smaller."], "notes_on_the_results": {"notes": ["Relaxed Er: space group P6_3/mmc, 2 atoms in the primitive cell, 29.99 Å³ per atom, 9.26 g/cm³", "Neighbours: Er has 12 Er (6 at 3.43 and 6 at 3.55 Å) [anticuboctahedron].", "Formation energy: 0.000 eV per atom, from hcp Er (space group P6_3/mmc).", "Magnetism: no moments. Er's 4f moment is left out, since its 4f electrons are held in the core.", "This is the lowest state found from five collinear starts. On the structure relaxed from parallel spins, rougher runs with fewer k-points give the states these energies in meV per Er: parallel, −79; no moments, 0. With each relaxed and with the full k-points, none of them keeps its moments.", "Band gap (OFR2): none, so it is a metal. The density of states at the Fermi level, averaged over about 0.1 eV, is 1.66 per eV per atom."]}, "run_times": {"this_calculation": ["VASP, OFR2 single point, 7 runs (light settings): from 26 s (2 atoms, 847 k-points) to 4.6 min (2 atoms, 847 k-points, spin-polarised) on 4 vCPUs, summing to 16 min.", "The learned potential PET-OMat, finite-difference Hessian to precondition DFT's relaxation, 4 runs (2 atoms): 6 to 8 s each on 4 vCPUs (Intel Xeon), summing to 28 s.", "VASP, OFR2 relaxation (2 atoms, 968 k-points, 3 steps): 85 s on 4 vCPUs (AMD EPYC).", "VASP, OFR2 relaxation, 3 runs (2 atoms): from 1.7 min (2,250 k-points, 4 steps) to 15 min (968 k-points, spin-polarised, 5 steps) on 16 vCPUs (AMD EPYC), summing to 25 min.", "VASP, OFR2 relaxation, with its SCF unconverged (2 atoms, 968 k-points, spin-polarised): 15 min on 16 vCPUs (Intel Xeon).", "VASP, check of an input that wasn't run, unfinished: 1 s on 16 vCPUs (AMD EPYC).", "VASP, OFR2 single point with band energies (2 atoms, 847 k-points, bands at 174 k-points): 83 s on 4 vCPUs (AMD EPYC).", "Together these used 12 vCPU-hours."]}}